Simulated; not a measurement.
{"formula": "Al2Se2S", "space_group": "Imm2", "property": "dielectric response", "method": {"name": "r²SCAN perturbation theory for the field, and r²SCAN+rVV10 finite displacements for the vibrations, at 0 K", "program": "dft", "known_error": "In our tests against measurements, in r²SCAN, electronic permittivities of main-group and closed-shell compounds were typically 4% too high (65 crystals), and static ones under 20 were 4% off (85, mostly measured at room temperature)."}, "notes": ["The indices and the reflectance, at normal incidence, hold well below the gap and above the vibrations, and the polarisability is by Clausius and Mossotti's relation. A single permittivity is a mean over directions, and the single index and the reflectance follow from the mean electronic permittivity. The principal indices are listed lowest first, and the birefringence is their spread.", "Tensors have x along a and y in the plane of a and b, and a Born tensor is that of the atom at its site's listed position, with a row for each direction of the field.", "The listed frequencies are harmonic, at Γ and transverse, with each degenerate set given once. Stability away from Γ wasn't calculated.", "The static permittivity is for a cell that keeps its shape, so it leaves out any part from a piezoelectric strain.", "The remaining notes are on the crystal's structure and ground state.", "The gap in r²SCAN+rVV10 is typically 20 to 30% too narrow, by our tests."], "structure": {"cell": {"a": 3.814, "b": 11.353, "c": 5.498}, "sites": [["Al", "4d", 0, 0.1558, 0], ["Se", "4d", 0, 0.3386, 0.2267], ["S", "2a", 0, 0, 0.2333]], "relaxed_in": "r²SCAN+rVV10", "starting_structure": "a calculated one, made by putting other elements into a structure from the Materials Project or the Crystallography Open Database and relaxing it with the learned potential PET-OMat"}, "values": {"static_permittivity": 7.77, "electronic_permittivity": 5.08, "ionic_permittivity": 2.69, "refractive_index": 2.25, "principal_refractive_indices": [2.232, 2.252, 2.279], "birefringence": 0.047, "reflectance_below_the_gap": 0.149, "electronic_polarisability_Å3_per_formula_unit": 16.4, "static_permittivity_tensor": [[9.5, 0, 0], [0, 6.91, 0], [0, 0, 6.92]], "electronic_permittivity_tensor": [[5.19, 0, 0], [0, 5.07, 0], [0, 0, 4.98]], "born_charges_e": [{"site": "Al", "mean": 2.53, "tensor": [[2.65, 0, 0], [0, 2.64, -0.53], [0, 0.57, 2.29]]}, {"site": "Se", "mean": -1.64, "tensor": [[-2.1, 0, 0], [0, -1.24, -0.59], [0, -0.53, -1.58]]}, {"site": "S", "mean": -1.78, "tensor": [[-1.1, 0, 0], [0, -2.8, 0], [0, 0, -1.44]]}], "infrared_active_frequencies_cm-1": [96, 134, 141, 204, 259, 311, 334, 359, 489, 492], "permittivity_that_each_adds": [0.53, 0.0, 0.05, 0.03, 0.07, 0.9, 0.48, 0.19, 0.08, 0.35], "other_optical_frequencies_cm-1": [107, 298], "highest_polar_longitudinal_frequency_cm-1": 545}, "ground_state": {"method": "r²SCAN+rVV10", "program": "dft", "energy_above_hull_meV_per_atom": 19, "magnetic_order": "none"}, "notes_on_the_results": {"notes": ["Of the 2.69 that the ions add to the mean permittivity, 0.90 comes from the vibration at 311 cm⁻¹ (kinetic energy 75% Al and 25% Se), 0.53 from that at 96 cm⁻¹ (87% S and 11% Se) and 0.48 from that at 334 cm⁻¹ (74% Al and 26% Se). The polar vibrations' mean frequency, weighted by what each adds and taken over inverse squares, is 184 cm⁻¹.", "The lowest optical vibration's kinetic energy is 87% S and 11% Se, and the highest one's 53% Al and 46% S."]}, "run_times": {"this_property": ["r²SCAN+rVV10 finite-difference Γ-point phonons with their ground state (5 atoms, 128 k-points): 43 s on 16 vCPUs (Intel Xeon).", "r²SCAN DFPT permittivity and Born charges with their ground state (5 atoms, 128 k-points, further k-points of its own for the field's response): 52 s on 4 vCPUs (Intel Xeon).", "Together these used 15 vCPU-minutes."]}}